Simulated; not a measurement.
{"formula": "YAg(SeO4)2", "space_group": "R-3", "property": "infrared spectrum", "method": {"name": "r²SCAN, from the harmonic vibrations at Γ and the Born charges", "program": "dft", "known_error": "In our tests of r²SCAN on 200 measured infrared and Raman lines of 41 crystals, half of the frequencies were within 1.6% and nine in ten within 7%, soft ones worst, but no intensity was compared with a measurement."}, "notes": ["By symmetry, the optical modes are 5Ag + 5Eg, seen in Raman spectra alone; and 6Au + 6Eu, seen in infrared spectra alone.", "Only a few kinds of bond are examined in naming a mode's motion, so it may also stretch others.", "An imaginary frequency means that in r²SCAN the crystal would distort along that vibration.", "The lines are at their harmonic, transverse frequencies, and a negative one is imaginary. Stability away from Γ wasn't calculated. Intensities are areas, averaged over directions and for a mole of the formula as it's written. A relative one has the largest as 100, and is null where symmetry forbids the line. Brackets give the direction of the field that is absorbed. Only the main shares of the kinetic energy are given.", "The remaining notes are on the crystal's structure and ground state.", "r²SCAN puts Cu's and Ag's filled d levels too high, so such a compound's gap is typically 0.8 to 1.5 eV too narrow, and can close."], "values": {"infrared_active_lines": 12, "strongest_line_cm-1": null, "as_calculated_for_the_unstable_structure": {"strongest_line_cm-1": 818, "its_intensity_km_per_mol": 2674, "total_intensity_km_per_mol": 6261, "highest_polar_longitudinal_frequency_cm-1": 970, "lines": [{"frequency_cm-1": -42, "symmetry": "Eu (⊥ c)", "relative_intensity": 2, "raman_active": false, "kinetic_energy": "Ag 49%, O 39%"}, {"frequency_cm-1": 28, "symmetry": "Au (∥ c)", "relative_intensity": 2, "raman_active": false, "kinetic_energy": "Ag 77%"}, {"frequency_cm-1": 60, "symmetry": "Eu (⊥ c)", "relative_intensity": 2, "raman_active": false, "kinetic_energy": "O 61%, Ag 28%", "motion": "turns SeO₄ groups"}, {"frequency_cm-1": 117, "symmetry": "Eg", "relative_intensity": null, "raman_active": true, "kinetic_energy": "O 53%, Se 47%", "motion": "shifts SeO₄ groups"}, {"frequency_cm-1": 141, "symmetry": "Au (∥ c)", "relative_intensity": 3, "raman_active": false, "kinetic_energy": "O 59%, Y 37%"}, {"frequency_cm-1": 150, "symmetry": "Ag", "relative_intensity": null, "raman_active": true, "kinetic_energy": "Se 60%, O 40%", "motion": "shifts SeO₄ groups"}, {"frequency_cm-1": 167, "symmetry": "Eg", "relative_intensity": null, "raman_active": true, "kinetic_energy": "O 90%", "motion": "turns SeO₄ groups"}, {"frequency_cm-1": 180, "symmetry": "Eu (⊥ c)", "relative_intensity": 22, "raman_active": false, "kinetic_energy": "Y 63%, O 28%"}, {"frequency_cm-1": 283, "symmetry": "Ag", "relative_intensity": null, "raman_active": true, "kinetic_energy": "O 92%", "motion": "turns SeO₄ groups"}, {"frequency_cm-1": 297, "symmetry": "Au (∥ c)", "relative_intensity": 7, "raman_active": false, "kinetic_energy": "O 49%, Y 42%", "motion": "stretches Y–O"}, {"frequency_cm-1": 319, "symmetry": "Eu (⊥ c)", "relative_intensity": 4, "raman_active": false, "kinetic_energy": "O 92%", "motion": "bends SeO₄ groups"}, {"frequency_cm-1": 348, "symmetry": "Eg", "relative_intensity": null, "raman_active": true, "kinetic_energy": "O 97%", "motion": "bends SeO₄ groups"}, {"frequency_cm-1": 376, "symmetry": "Au (∥ c)", "relative_intensity": 22, "raman_active": false, "kinetic_energy": "O 77%, Se 22%", "motion": "bends SeO₄ groups"}, {"frequency_cm-1": 423, "symmetry": "Eu (⊥ c)", "relative_intensity": 30, "raman_active": false, "kinetic_energy": "O 72%, Se 24%", "motion": "bends SeO₄ groups"}, {"frequency_cm-1": 424, "symmetry": "Eg", "relative_intensity": null, "raman_active": true, "kinetic_energy": "O 78%, Se 22%", "motion": "bends SeO₄ groups"}, {"frequency_cm-1": 426, "symmetry": "Ag", "relative_intensity": null, "raman_active": true, "kinetic_energy": "O 91%", "motion": "bends SeO₄ groups"}, {"frequency_cm-1": 818, "symmetry": "Eu (⊥ c)", "relative_intensity": 100, "raman_active": false, "kinetic_energy": "O 81%, Se 19%", "motion": "stretches Se–O antisymmetrically"}, {"frequency_cm-1": 834, "symmetry": "Eg", "relative_intensity": null, "raman_active": true, "kinetic_energy": "O 82%, Se 18%", "motion": "stretches Se–O antisymmetrically"}, {"frequency_cm-1": 843, "symmetry": "Au (∥ c)", "relative_intensity": 20, "raman_active": false, "kinetic_energy": "O 96%", "motion": "stretches Se–O"}, {"frequency_cm-1": 866, "symmetry": "Ag", "relative_intensity": null, "raman_active": true, "kinetic_energy": "O 99%", "motion": "stretches Se–O symmetrically"}, {"frequency_cm-1": 931, "symmetry": "Au (∥ c)", "relative_intensity": 20, "raman_active": false, "kinetic_energy": "O 82%, Se 18%", "motion": "stretches Se–O antisymmetrically"}, {"frequency_cm-1": 956, "symmetry": "Ag", "relative_intensity": null, "raman_active": true, "kinetic_energy": "O 78%, Se 22%", "motion": "stretches Se–O antisymmetrically"}]}}, "structure": {"cell": {"a": 5.141, "c": 21.967}, "sites": [["Ag", "3a", 0, 0, 0], ["Y", "3b", 0, 0, 0.5], ["Se", "6c", 0, 0, 0.2552], ["O", "6c", 0, 0, 0.3287], ["O", "18f", -0.0066, 0.2972, 0.228]], "relaxed_in": "r²SCAN", "starting_structure": "a calculated one from the Alexandria database"}, "ground_state": {"method": "r²SCAN", "program": "dft", "energy_above_hull_meV_per_atom": 50, "magnetic_order": "none"}, "notes_on_the_results": {"notes": ["No line or strength counts as a value, since the structure is unstable.", "The Born charges, as means over directions and each element's atoms, are 1.49 for Ag, 4.25 for Y, 3.63 for Se and −1.62 for O. A line's dipole needn't follow from the mean Born charges, since their principal values run from −2.84 to −1.05 for O."]}, "run_times": {"this_property": ["r²SCAN DFPT Γ-point phonons, permittivity and Born charges with their ground state (12 atoms, 81 k-points, further k-points of its own for the field's response): 20 s on 16 vCPUs (Intel Xeon)."]}}